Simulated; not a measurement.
{"formula": "K3MnPu2Se6", "space_group": "C2/m", "property": "Bader charges", "method": {"name": "r²SCAN+rVV10, with Bader's analysis of the density", "program": "our DFT code", "known_error": "In our tests on over 100 crystals, our DFT code's and VASP's mean charges of an element differed by 0.01 e in the median, and by about 0.3 e at most, in perchlorates, where our DFT code's match a calculation with all the electrons."}, "notes": ["A Bader charge is not an oxidation state: in a salt it's usually smaller, and in an alloy it also counts how the atoms share the space.", "Our own script averages the atoms' charges, and gives any maximum of the density on a bond between two like atoms of a non-metal or metalloid to those atoms.", "Electrons between the atoms, as in an electride, count as an atom's unless the density has a maximum there.", "The values leave out spin–orbit coupling.", "The remaining notes are on the crystal's structure and ground state.", "A partly filled 5f shell has several states in r²SCAN, and a calculation can end in one that is up to 0.1 eV per atom above the lowest, with another gap and another ranking of the magnetic orders.", "r²SCAN puts the filled 5f levels of plutonium too high and the empty ones too low, which can close a gap, and then makes its magnetic order unreliable.", "Without a U, r²SCAN+rVV10 can turn an insulating sulfide or selenide with moments into a metal, as r²SCAN did GaV₄S₈ in our tests, though most such metals had no gap in HSE06 either.", "r²SCAN+rVV10 can give a metal moments that are too large, or that the real one lacks, and can choose the wrong order."], "caution": "The crystal's structure or ground state is in some doubt; see the notes after the results.", "structure": {"cell": {"a": 7.176, "b": 12.526, "c": 7.905, "beta": 108}, "sites": [["K", "2a", 0, 0, 0], ["K", "4g", 0, 0.3324, 0], ["Mn", "2d", 0, 0.5, 0.5], ["Pu", "4h", 0, 0.1664, 0.5], ["Se", "4i", 0.2414, 0, 0.7062], ["Se", "8j", 0.229, 0.3388, 0.702]], "relaxed_in": "r²SCAN+rVV10", "starting_structure": "a calculated one from the Alexandria database"}, "values": {"mean_charges_e": {"K": 0.79, "Mn": 1.22, "Pu": 1.79, "Se": -1.2}, "mean_basin_volumes_Å3": {"K": 21.3, "Mn": 13.5, "Pu": 20.8, "Se": 36.5}}, "ground_state": {"method": "r²SCAN+rVV10", "program": "our DFT code", "energy_above_hull_meV_per_atom": 27, "magnetic_order": "ferromagnetic", "kind_of_order_is_decided_in_this_method": false}, "notes_on_the_results": {"notes": ["The remaining notes are on the crystal's structure and ground state.", "The ground state's moments on plutonium are the spins alone, without the orbital moments that spin–orbit coupling brings. The real moments on plutonium, and their order, may be quite different, or they may vanish.", "The magnetic order is undecided, since the lowest states are too close to rank with confidence.", "Spin–orbit coupling takes the ground state's density of states at the Fermi level from 0.29 to 0.42 per eV per atom."]}, "run_times": {"this_property": ["Our DFT code, r²SCAN+rVV10 single point with Bader charges (12 atoms, 288 k-points, spin-polarised): 3.8 min on 16 vCPUs (Intel Xeon)."]}}